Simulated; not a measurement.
{"formula": "La4RhPTe2", "space_group": "P2/m", "property": "optical response and colour of a metal", "method": {"name": "r²SCAN+rVV10", "program": "dft", "known_error": "In our tests on 21 metals, its reflectance near 633 nm missed the measured one by 4 percentage points in the median, but by 19 to 28 in copper, TiN and AuAl₂, and in an earlier test by 38 in VN."}, "notes": ["The spectrum is that of independent particles, without local fields or spin–orbit coupling. The free electrons' damping isn't calculated, but taken as 0.1 eV. The transitions between bands are smeared by 0.1 eV, and their lifetimes, which would smooth peaks and dips, are left out.", "A reflectance is a flat surface's at normal incidence, and the colour is that of its mirror reflection in daylight. They and ε are means over polarisations. The film is free-standing and has that mean ε, and the sunlight is AM1.5G. The sphere is far smaller than the wavelength, and a value for a range is a mean over photon energy.", "r²SCAN+rVV10 misplaces the f levels of La, so the transitions from or to them are unreliable.", "The lowest plasmon is taken as the first energy at which ε₁ rises through zero with an ε₂ under 2, or under 5 if that zero is sharp. The strongest peak of energy loss can lie far higher. Over 8 eV ε₁ often grazes zero, so the plasmon can be many eV wide, and another zero could have counted. Its energy hasn't been tested against measurement."], "structure": {"cell": {"a": 7.534, "b": 4.334, "c": 7.827, "beta": 107.56}, "sites": [["La", "2m", 0.2501, 0, 0.7902], ["La", "2n", 0.2399, 0.5, 0.2171], ["Rh", "1a", 0, 0, 0], ["P", "1e", 0.5, 0.5, 0], ["Te", "1f", 0, 0.5, 0.5], ["Te", "1g", 0.5, 0, 0.5]], "relaxed_in": "r²SCAN+rVV10", "starting_structure": "a calculated one from the Alexandria database"}, "values": {"unscreened_plasma_energy_of_free_electrons_eV": 2.11, "least_unscreened_plasma_energy_over_polarisations_eV": 1.49, "polarisation_of_plasmon_and_onset": "in the direction in which the crystal conducts best", "lowest_plasmon_eV": 13.81, "interband_onset_eV": null, "reflectance_percent": {"450 nm": 37, "550 nm": 37, "633 nm": 35, "650 nm": 35}, "permittivity_at_633_nm": {"ε1": 11, "ε2": 7.6}, "interband_ε2": {"0.5 eV": 27, "0.75 eV": 10, "1 eV": 4.6, "1.25 eV": 3.1, "1.5 eV": 2.7, "2 eV": 8.0, "3 eV": 9.3, "5 eV": 9.9}, "colour_CIELAB": {"L*": 66, "a*": 0, "b*": -1, "C*": 1}, "sunlight_absorbed_by_an_opaque_piece_percent": 65, "daylight_through_a_10_nm_film_percent": 40, "width_of_hyperbolic_range_eV": 0.02, "absorption_of_a_small_sphere_in_water_um2_per_um3": {"400 to 700 nm": 10, "700 to 1350 nm": 6.4}, "mean_interband_ε2_from_800_to_2500_nm": 8.0}, "ground_state": {"method": "r²SCAN+rVV10", "program": "dft", "energy_above_hull_meV_per_atom": 64, "magnetic_order": "none"}, "notes_on_the_results": {"notes": ["The free electrons' plasma energy is 2.11 eV (2.5 along b, 2.2 at 40° from a and 1.5 at 23° from c). The plasmon is given for light polarised in the direction in which the crystal conducts best. That polarisation's ε₁ first rises through zero at 1.09 eV, but with an ε₂ of 5.8 that is too damped to count as a plasmon. The lowest zero that is sharp, or has little loss, is the plasmon at 13.81 eV.", "Up to 8 eV, the mean ε₂ of the transitions between bands has a local peak of 11 at 3.8 eV. For light polarised in the direction in which the crystal conducts best, the ε₂ of the transitions between bands is already over 1 at 0.3 eV, the lowest energy that is looked at, so no onset is given. A clear window, in which it stays under 1 just above the plasmon, is looked for only where the plasmon lies under 5 eV.", "At 633 nm, depending on the polarisation, the reflectance runs from 32 to 40%, a contrast of 8 points.", "Between 0.5 and 5 eV, a small sphere of it in water absorbs with its most prominent peak at 0.97 eV, where its cross-section for each volume is 15 μm² per μm³ and ε is −2.7 + 3.7i for the polarisation that absorbs most. By 5 eV that cross-section has risen further, to 46. The sphere's plasmon needs ε₁ near −3.5 and a small ε₂.", "From 0.3 eV, the lowest energy that is looked at, to 1.09 eV, ε₁ is negative for one polarisation and positive for another, and that is the widest of several such stretches. But to count as hyperbolic it has to be larger in size than ε₂ in both, and no such range is 0.05 eV wide. Within that stretch it comes nearest at 0.92 eV, where ε is −4.8 + 4.3i at 49° from a and 6.0 + 5.6i at 31° from c."]}, "run_times": {"this_property": ["r²SCAN+rVV10 single point with independent-particle optics (8 atoms, 240 k-points, 120-point k-mesh for the optics, 169 bands, k·p interpolation between the k-points): 50 s on 16 vCPUs (AMD EPYC)."]}}